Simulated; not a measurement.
{"formula": "CeAl(BO3)2", "space_group": "R-3", "property": "magnetic ground state among collinear orders", "method": {"name": "r²SCAN+U (U = 1 eV on Ce)", "program": "dft", "known_error": "On oxides and halides of Ce and uranium we have tested it on only two measured magnets, which are too few to give its error."}, "notes": ["The moments are spins alone, and a site's is that within a sphere whose radius is about 0.4 of its atom's shortest bond.", "The electrons with a U may settle in several states, and this is the lowest that a search found in this cell. The moment on Ce is the spin alone, without the orbital moment, which opposes the spin and is usually larger.", "In our tests on UO₂, CeO₂ and CeF₃, the gap in r²SCAN+U was about 1 to 3 eV too narrow (against the measured gaps in Chen and Kaltsoyannis, J. Phys. Chem. C 126, 11426, 2022; Lukens et al., Chemical Science, 2023; and Itoh et al., Journal of Luminescence, 2009)."], "caution": "Some of these results are doubtful; see the notes after them.", "structure": {"cell": {"a": 4.785, "c": 15.755}, "sites": [["Ce", "3a", 0, 0, 0], ["Al", "3b", 0, 0, 0.5], ["B", "6c", 0, 0, 0.2345], ["O", "18f", 0.021, 0.415, 0.9049]], "relaxed_in": "r²SCAN+U (U = 1 eV on Ce)", "starting_structure": "a calculated one from the Alexandria database"}, "values": {"magnetic_order": "ferromagnetic", "kind_of_order_is_decided_in_this_method": false, "net_moment_μB_per_formula_unit": 1.0, "magnetisation_T": 0.11, "site_moments_μB": {"Ce": 0.96}, "list_of_orders": [{"order": "spins opposed in 2/3 of the Ce–Ce pairs at 4.79 Å and 2/3 at 5.93 Å", "energy_meV_per_magnetic_atom": -0.1}, {"order": "spins opposed in none of the Ce–Ce pairs at 4.79 Å and all at 5.93 Å", "energy_meV_per_magnetic_atom": 0.0}, {"order": "parallel spins", "energy_meV_per_magnetic_atom": 0}, {"order": "spins opposed in 2/3 of the Ce–Ce pairs at 4.79 Å and 1/3 at 5.93 Å", "energy_meV_per_magnetic_atom": 0.0}]}, "ground_state": {"method": "r²SCAN+U", "program": "dft", "energy_above_hull_meV_per_atom": 7}, "notes_on_the_results": {"notes": ["By their coarse meshes of k-points, the list's energies can be several meV off.", "The lowest orders that were compared lie within 1 meV per magnetic atom of each other, so in this method the crystal would order only below about 10 K, if at all, unless other pairs of spins couple more strongly.", "The magnetic order is undecided, since the lowest states are too close to rank with confidence. One of them has opposed spins and no net moment, and the values are for another.", "This is the lowest state found from five collinear starts. The list's distances and energies, per Ce, are from rougher runs with fewer k-points, on the structure relaxed from parallel spins. With the full k-points, and relaxed only where that promised a gain, the best other state lies within 0.1 meV per Ce of it. The gap depends on the order: in r²SCAN+U and on the same k-points, another state, with opposed spins and no net moment, has a gap that is 0.10 eV wider. The list leaves out the state without moments, which lies at +975."]}}